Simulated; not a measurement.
{"formula": "BeAlH5", "space_group": "C2/c", "property": "refractive index and optical absorption", "method": {"name": "r²SCAN by independent particles, moved to HSE06's gap, without excitons, local fields, phonons or spin–orbit coupling", "program": "dft", "known_error": "In our tests on 54 crystals with direct gaps over 1.2 eV, it missed the refractive index measured below the gap by 3% on average, while Abbe numbers were about a quarter too high, and absorption near the edge was often only half the measured."}, "notes": ["The remaining notes are on the crystal's structure and ground state.", "The gap in r²SCAN is typically 20 to 30% too narrow, by our tests."], "values": {"refractive_index_at_long_wavelengths": 1.81, "electronic_permittivity": 3.28, "refractive_index_at_589_nm": 1.85, "refractive_index_at_589_nm_by_polarisation": {"at 3° from a": 1.83, "along b": 1.83, "nearly perpendicular to the ab plane": 1.88}, "birefringence_at_long_wavelengths": 0.039, "birefringence_at_589_nm": 0.043, "abbe_number": 33, "onset_of_direct_absorption_at_1_per_μm_eV": 5.75, "onset_above_band_gap_eV": 0.94, "onset_of_direct_absorption_at_10_per_μm_eV": 6.65, "direct_absorption_at_589_nm_per_μm": 0, "efficiency_of_an_ideal_solar_cell_0.5_μm_thick_by_direct_absorption_percent": 0.0}, "structure": {"cell": {"a": 5.994, "b": 7.075, "c": 6.263, "beta": 116.22}, "sites": [["Be", "4e", 0, 0.3322, 0.25], ["Al", "4a", 0, 0, 0], ["H", "4e", 0, 0.9091, 0.25], ["H", "8f", 0.0928, 0.2206, 0.1175], ["H", "8f", 0.1911, 0.4532, 0.4094]], "relaxed_in": "r²SCAN", "starting_structure": "a calculated one from the Alexandria database"}, "ground_state": {"method": "r²SCAN", "program": "dft", "energy_above_hull_meV_per_atom": 14, "magnetic_order": "none"}, "notes_on_the_results": {"notes": ["Every transition is moved up by 0.63 eV, which makes the least direct gap 5.34 eV, as in HSE06. The band gap in HSE06 is 4.81 eV, and without phonons nothing is absorbed between the two.", "The transition across r²SCAN's least direct gap, at Γ, is forbidden or nearly so: its Kane energy 2|p|²/m is under 0.01 eV. The first transition at that point whose mean Kane energy is 1 eV or more lies 1.68 eV higher.", "Direct absorption that is under 1 per μm, but can still matter in a thick piece, begins at the least direct gap of 5.34 eV.", "Some polarisation reaches 1 per μm at 5.61 eV, and at 6.00 eV all of them do, a spread of 0.40 eV. The first polarisation lies along b and the last at 54° from c, 90° apart.", "Up to 12 eV, the mean ε₂, smoothed by 0.1 eV, has a peak of 8.7 at 8.2 eV.", "The onsets share the error of HSE06's gap. In our tests on crystals other than halides to which it gave 4 to 6 eV, HSE06 missed 14 measured band gaps by 0.4 eV on average, nearly always too narrow, and 28 edges of absorption by as much, either way."]}, "run_times": {"this_property": ["HSE06 single point with band energies (14 atoms, 45 k-points, bands at 5 k-points): 4 s on 16 vCPUs (AMD EPYC).", "r²SCAN single point with independent-particle optics (14 atoms, 144 k-points, 72-point k-mesh for the optics, 42 bands, k·p interpolation between the k-points): 18 s on 4 vCPUs (AMD EPYC).", "r²SCAN single point with independent-particle optics (14 atoms, 144 k-points, 1 k-point for the optics, 23 empty bands): 3 s on 4 vCPUs (AMD EPYC).", "Together these used 2.5 vCPU-minutes."]}}